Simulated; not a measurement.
{"series": "Cl atoms in place of O in amorphous InGaZnO₄", "what_changes": "the rate at which its melt was cooled, of whose effect the cells' later ageing undoes a part", "about": "These values are gathered from the members' own records, and the series may have further members that aren't given here. A pair of members is compared in the methods that have both. The methods disagree on it if two put it in opposite orders, each by more than any stated margin, and it's otherwise too close to tell if one is within that margin. Signs are counted likewise. A percentage is null where the mean size is within the margin. Agreement between methods doesn't show that they're right.", "quantities": [{"quantity": "the mean over sites of the barrier of the lowest hop found at charge +1 (Cl moves to another place), in eV", "methods_and_checks": ["Plane-wave PAW DFT in our DFT code, in periodic amorphous cells of about 72 metal atoms that a learned potential quenched and r²SCAN relaxed. r²SCAN found the structures, and the hybrids are single points there. DD-PBE0 has 1/ε∞ of exact exchange, and HISS is a double range-separated hybrid. Each site is an O that was chosen at random, apart from its cell's others. \"HSE06, relaxed\" is no single point, but has each structure converged again in HSE06. At each charge DFT relaxed starting structures about the site. Where a first round of those gave a form of the wanted sort, with an even number of electrons, a learned potential proposed more. The lowest form of that sort was taken, which needn't be the lowest in the cell. Where hops were searched, it then settled, step by step, into any lower minimum that it reaches with its charge kept, either over less than 0.2 eV or, if that minimum is no hop away, by a way no higher than its lowest hop. The film wasn't annealed about it. At +1 it's the ion Cl⁻ at the chosen O's site, or within 2.5 Å of it. At −1, r²SCAN searched for a form that traps two further electrons on metals, of which one lies within 4.2 Å of that site or of the ion. Where there is none, or the level (+1/−1) lies over the conduction edge, it's a shallow donor as far as this search shows, and any such trap is at most metastable. Its starts had the ion at or beside its site, so that form and level are for an ion that has had no time to diffuse away. Parting into a neutral vacancy and a distant ion is often lower, and is estimated apart, where both were calculated. That adds the vacancy's formation energy to that of the added ion that is its cell's lowest in r²SCAN, with no interaction or barrier. Charge 0 wasn't searched, since all three traps of one electron that we tested gave it to the band in a larger cell. A hop moves the defect by over 1.5 Å, or changes which anions are bonded to each other. It keeps its charge all the way, and in r²SCAN has a barrier back of at least 0.15 eV. Ways on which the charge leaves for a band weren't aimed at, and don't count. A move of under 2.5 Å counts only if the ion both loses a metal and gains one. Changing places with an O was hardly searched. A hop may only cross the void that it's in, and leaving that can take several times as much, so the lowest doesn't show how mobile it is. Its hops were aimed at places between the film's atoms. Most leave its own site vacant, though an O may move in. Those by way of a second vacancy, which may be far lower, weren't searched. A hop's barrier is r²SCAN's highest saddle over the start, with no zero-point energy or correction for images. Where it has several, those within 0.1 eV of that one were tested too, and some lower ones, as where its prefactor is large. Its rate adds the waiting time over any of them that lengthens the wait by a quarter or more in some method. An untested one may still be the slowest. A rate is along that one way, and counts no time in any minimum but the start. A hop's end may fall further. A single hop may be undone, so these aren't the activation energies of diffusion. A hop is a site's lowest of its sort in r²SCAN, even where the defect would sooner ionise. A site has no value where none of that sort was converged, and may have none where its search suggests a lower one, so those that have one needn't be typical. Nor has it one in a method in which the hop is shallow, with a filled level at its start or a counted saddle over the conduction edge or within 0.3 eV of it. Of a site's hops that end with the same sort of bonds among anions, only the lowest counts, and none does where a lower way was left unjoined. Two sites that lead to one form and hop count once. The methods share their sites, so they can agree on a difference that is only the sites' scatter. At 14 sites of seven such defects in two compositions, r²SCAN's search was repeated with about twice the starts and paths. Two, of F and Cl in an O's place, found lower starts and hadn't ended. Of the others' 14 lowest barriers, eight stayed within 0.05 eV, and six fell, by 3 to 23%, so a lower hop is often missed. Converged again in cells four times as large, in r²SCAN at the lower cutoff, 13 barriers moved by 0.06 eV (root mean square; 4% of their mean), and one of them by about 20%. Another, which moves 26 atoms, didn't converge there. At the same structures, 94 r²SCAN barriers, none of them O₂'s, differed in VASP by 0.05 eV (root mean square; 4% of their mean), and the oxide ion's by 9%. Against the RPA at the same structures, 131 barriers of F, Cl, N₂ and the oxide ion differed by 8% in r²SCAN, 4% in HSE06, 5% in DD-PBE0 and 14% in HISS (root mean squares, over their mean of 1.3 eV). These defects' prefactors weren't tested, and nor was the harmonic approximation. We know of no measured barrier or rate that is surely this defect's, so these values are unchecked."], "members": [{"member": "cooled at 3 K/ps", "note": "Over 4 of 8 sites, with a standard error of about 0.29. Those that have it needn't be typical.", "r²SCAN": 1.8, "HSE06": 1.88, "DD-PBE0": 1.9, "HISS": 2.02, "HSE06, relaxed": 1.88}, {"member": "cooled at 10 K/ps", "note": "Over 12 of 16 sites, with a standard error of about 0.23. Those that have it needn't be typical.", "r²SCAN": 1.93, "HSE06": 1.99, "DD-PBE0": 2.01, "HISS": 2.12, "HSE06, relaxed": 2.0}, {"member": "cooled at 270 K/ps", "note": "Over 6 of 8 sites, with a standard error of about 0.31. Those that have it needn't be typical.", "r²SCAN": 1.82, "HSE06": 1.8, "DD-PBE0": 1.81, "HISS": 1.82, "HSE06, relaxed": 1.8}], "agreement": {"margin": 0.44, "all methods": {"on_each_member's_sign": {"agree": 3, "disagree": 0}, "on_each_pair's_order": {"agree": 0, "disagree": 0, "too_close_to_tell": 3}}, "HSE06 against r²SCAN": {"on_each_member's_sign": {"agree": 3, "disagree": 0}, "on_each_pair's_order": {"agree": 0, "disagree": 0, "too_close_to_tell": 3}, "mean_difference": 0.04, "mean_absolute_difference_as_percent_of_the_mean_size": 2.9, "mean_absolute_difference_in_changes_between_members_as_percent_of_their_mean_size": null}, "DD-PBE0 against r²SCAN": {"on_each_member's_sign": {"agree": 3, "disagree": 0}, "on_each_pair's_order": {"agree": 0, "disagree": 0, "too_close_to_tell": 3}, "mean_difference": 0.0567, "mean_absolute_difference_as_percent_of_the_mean_size": 3.4, "mean_absolute_difference_in_changes_between_members_as_percent_of_their_mean_size": null}, "HISS against r²SCAN": {"on_each_member's_sign": {"agree": 3, "disagree": 0}, "on_each_pair's_order": {"agree": 0, "disagree": 0, "too_close_to_tell": 3}, "mean_difference": 0.137, "mean_absolute_difference_as_percent_of_the_mean_size": 7.4, "mean_absolute_difference_in_changes_between_members_as_percent_of_their_mean_size": null}, "HSE06, relaxed against r²SCAN": {"on_each_member's_sign": {"agree": 3, "disagree": 0}, "on_each_pair's_order": {"agree": 0, "disagree": 0, "too_close_to_tell": 3}, "mean_difference": 0.0433, "mean_absolute_difference_as_percent_of_the_mean_size": 3.1, "mean_absolute_difference_in_changes_between_members_as_percent_of_their_mean_size": null}}}, {"quantity": "the mean over sites of log10 of the rate per second of the lowest hop found at charge +1 (Cl moves to another place), at 400 °C", "methods_and_checks": ["Plane-wave PAW DFT in our DFT code, in periodic amorphous cells of about 72 metal atoms that a learned potential quenched and r²SCAN relaxed. r²SCAN found the structures, and the hybrids are single points there. DD-PBE0 has 1/ε∞ of exact exchange, and HISS is a double range-separated hybrid. Each site is an O that was chosen at random, apart from its cell's others. \"HSE06, relaxed\" is no single point, but has each structure converged again in HSE06. At each charge DFT relaxed starting structures about the site. Where a first round of those gave a form of the wanted sort, with an even number of electrons, a learned potential proposed more. The lowest form of that sort was taken, which needn't be the lowest in the cell. Where hops were searched, it then settled, step by step, into any lower minimum that it reaches with its charge kept, either over less than 0.2 eV or, if that minimum is no hop away, by a way no higher than its lowest hop. The film wasn't annealed about it. At +1 it's the ion Cl⁻ at the chosen O's site, or within 2.5 Å of it. At −1, r²SCAN searched for a form that traps two further electrons on metals, of which one lies within 4.2 Å of that site or of the ion. Where there is none, or the level (+1/−1) lies over the conduction edge, it's a shallow donor as far as this search shows, and any such trap is at most metastable. Its starts had the ion at or beside its site, so that form and level are for an ion that has had no time to diffuse away. Parting into a neutral vacancy and a distant ion is often lower, and is estimated apart, where both were calculated. That adds the vacancy's formation energy to that of the added ion that is its cell's lowest in r²SCAN, with no interaction or barrier. Charge 0 wasn't searched, since all three traps of one electron that we tested gave it to the band in a larger cell. A hop moves the defect by over 1.5 Å, or changes which anions are bonded to each other. It keeps its charge all the way, and in r²SCAN has a barrier back of at least 0.15 eV. Ways on which the charge leaves for a band weren't aimed at, and don't count. A move of under 2.5 Å counts only if the ion both loses a metal and gains one. Changing places with an O was hardly searched. A hop may only cross the void that it's in, and leaving that can take several times as much, so the lowest doesn't show how mobile it is. Its hops were aimed at places between the film's atoms. Most leave its own site vacant, though an O may move in. Those by way of a second vacancy, which may be far lower, weren't searched. A hop's barrier is r²SCAN's highest saddle over the start, with no zero-point energy or correction for images. Where it has several, those within 0.1 eV of that one were tested too, and some lower ones, as where its prefactor is large. Its rate adds the waiting time over any of them that lengthens the wait by a quarter or more in some method. An untested one may still be the slowest. A rate is along that one way, and counts no time in any minimum but the start. A hop's end may fall further. A single hop may be undone, so these aren't the activation energies of diffusion. A hop is a site's lowest of its sort in r²SCAN, even where the defect would sooner ionise. A site has no value where none of that sort was converged, and may have none where its search suggests a lower one, so those that have one needn't be typical. Nor has it one in a method in which the hop is shallow, with a filled level at its start or a counted saddle over the conduction edge or within 0.3 eV of it. Of a site's hops that end with the same sort of bonds among anions, only the lowest counts, and none does where a lower way was left unjoined. Rates are from harmonic transition-state theory with quantum modes and no thermal expansion, times Skodje and Truhlar's tunnelling factor for a parabolic barrier. A prefactor is one saddle's rate divided by exp(−barrier/kT), so it includes the zero-point energy, which the barrier leaves out. Every method's rate has r²SCAN's prefactor, in which any other mode within 15 cm⁻¹ of zero counts as 15. Two sites that lead to one form and hop count once. The methods share their sites, so they can agree on a difference that is only the sites' scatter. At 14 sites of seven such defects in two compositions, r²SCAN's search was repeated with about twice the starts and paths. Two, of F and Cl in an O's place, found lower starts and hadn't ended. Of the others' 14 lowest barriers, eight stayed within 0.05 eV, and six fell, by 3 to 23%, so a lower hop is often missed. Converged again in cells four times as large, in r²SCAN at the lower cutoff, 13 barriers moved by 0.06 eV (root mean square; 4% of their mean), and one of them by about 20%. Another, which moves 26 atoms, didn't converge there. At the same structures, 94 r²SCAN barriers, none of them O₂'s, differed in VASP by 0.05 eV (root mean square; 4% of their mean), and the oxide ion's by 9%. Against the RPA at the same structures, 131 barriers of F, Cl, N₂ and the oxide ion differed by 8% in r²SCAN, 4% in HSE06, 5% in DD-PBE0 and 14% in HISS (root mean squares, over their mean of 1.3 eV). These defects' prefactors weren't tested, and nor was the harmonic approximation. We know of no measured barrier or rate that is surely this defect's, so these values are unchecked."], "members": [{"member": "cooled at 3 K/ps", "note": "Over 4 of 8 sites, with a standard error of about 2.10. Those that have it needn't be typical.", "r²SCAN": 0.0, "HSE06": -0.6, "DD-PBE0": -0.8, "HISS": -1.7, "HSE06, relaxed": -0.6}, {"member": "cooled at 10 K/ps", "note": "Over 11 of 16 sites, with a standard error of about 1.59. Those that have it needn't be typical.", "r²SCAN": -0.4, "HSE06": -0.8, "DD-PBE0": -1.0, "HISS": -1.8, "HSE06, relaxed": -0.8}, {"member": "cooled at 270 K/ps", "note": "Over 6 of 8 sites, with a standard error of about 2.09. Those that have it needn't be typical.", "r²SCAN": -0.4, "HSE06": -0.3, "DD-PBE0": -0.3, "HISS": -0.5, "HSE06, relaxed": -0.3}], "agreement": {"margin": 2.97, "all methods": {"on_each_member's_sign": {"agree": 0, "disagree": 0, "too_close_to_tell": 3}, "on_each_pair's_order": {"agree": 0, "disagree": 0, "too_close_to_tell": 3}}, "HSE06 against r²SCAN": {"on_each_member's_sign": {"agree": 0, "disagree": 0, "too_close_to_tell": 3}, "on_each_pair's_order": {"agree": 0, "disagree": 0, "too_close_to_tell": 3}, "mean_difference": -0.3, "mean_absolute_difference_as_percent_of_the_mean_size": null, "mean_absolute_difference_in_changes_between_members_as_percent_of_their_mean_size": null}, "DD-PBE0 against r²SCAN": {"on_each_member's_sign": {"agree": 0, "disagree": 0, "too_close_to_tell": 3}, "on_each_pair's_order": {"agree": 0, "disagree": 0, "too_close_to_tell": 3}, "mean_difference": -0.433, "mean_absolute_difference_as_percent_of_the_mean_size": null, "mean_absolute_difference_in_changes_between_members_as_percent_of_their_mean_size": null}, "HISS against r²SCAN": {"on_each_member's_sign": {"agree": 0, "disagree": 0, "too_close_to_tell": 3}, "on_each_pair's_order": {"agree": 0, "disagree": 0, "too_close_to_tell": 3}, "mean_difference": -1.07, "mean_absolute_difference_as_percent_of_the_mean_size": null, "mean_absolute_difference_in_changes_between_members_as_percent_of_their_mean_size": null}, "HSE06, relaxed against r²SCAN": {"on_each_member's_sign": {"agree": 0, "disagree": 0, "too_close_to_tell": 3}, "on_each_pair's_order": {"agree": 0, "disagree": 0, "too_close_to_tell": 3}, "mean_difference": -0.3, "mean_absolute_difference_as_percent_of_the_mean_size": null, "mean_absolute_difference_in_changes_between_members_as_percent_of_their_mean_size": null}}}, {"quantity": "the mean over sites of the level (+1/−1) from the conduction edge, in eV", "methods_and_checks": ["Plane-wave PAW DFT in our DFT code, in periodic amorphous cells of about 72 metal atoms that a learned potential quenched and r²SCAN relaxed. r²SCAN found the structures, and the hybrids are single points there. DD-PBE0 has 1/ε∞ of exact exchange, and HISS is a double range-separated hybrid. Each site is an O that was chosen at random, apart from its cell's others. \"HSE06, relaxed\" is no single point, but has each structure converged again in HSE06. At each charge DFT relaxed starting structures about the site. Where a first round of those gave a form of the wanted sort, with an even number of electrons, a learned potential proposed more. The lowest form of that sort was taken, which needn't be the lowest in the cell. Where hops were searched, it then settled, step by step, into any lower minimum that it reaches with its charge kept, either over less than 0.2 eV or, if that minimum is no hop away, by a way no higher than its lowest hop. The film wasn't annealed about it. At +1 it's the ion Cl⁻ at the chosen O's site, or within 2.5 Å of it. At −1, r²SCAN searched for a form that traps two further electrons on metals, of which one lies within 4.2 Å of that site or of the ion. Where there is none, or the level (+1/−1) lies over the conduction edge, it's a shallow donor as far as this search shows, and any such trap is at most metastable. Its starts had the ion at or beside its site, so that form and level are for an ion that has had no time to diffuse away. Parting into a neutral vacancy and a distant ion is often lower, and is estimated apart, where both were calculated. That adds the vacancy's formation energy to that of the added ion that is its cell's lowest in r²SCAN, with no interaction or barrier. Charge 0 wasn't searched, since all three traps of one electron that we tested gave it to the band in a larger cell. A formation energy has the Fermi level at the same method's conduction edge, counts Cl from ½Cl₂ and O from ½O₂ at rest, and has Kumagai and Oba's correction for a charge's images. A level (q/q′) is the Fermi level at which those charges' lowest forms tie. Unless they say otherwise, levels are counted from the same method's conduction edge in the perfect cell, with its atoms at rest, so a positive one is in the band. The valence edge is that cell's highest filled level, and a level under it means that the holes would rather be in the band. Two charges' forms may lie at different places, and what is calculated from both then includes the energy of that move. A site that has no such form, as one that traps nothing, has no value. Two sites that lead to one form count once. The methods share their sites, so they can agree on a difference that is only the sites' scatter. At 30 sites of ten such defects in three compositions, r²SCAN's search was repeated with up to twice the starts and other random shakes. Of their 55 forms, 51 kept their energy within 0.05 eV. The other four differed by 0.3 to 0.5 eV (20 to 35% of r²SCAN's mean gap), two each way, so a search can miss a lower form. The two that fell were among the five traps beside F or Cl, so the level (+1/−1) may well be too high, there by 0.15 eV. In cells four times as large, relaxed again in r²SCAN at the lower cutoff and with no new search, 55 formation energies moved by 0.13 eV, and 39 levels by 0.12 (root mean squares; both about 9% of that gap). Those of charged added O, of two holes and of two trapped electrons moved by up to 0.5. At the same structures, 16 r²SCAN levels differed in VASP by 0.04 eV, and 47 formation energies by 0.08 (root mean squares; 3 and 6% of that gap). At 15 sites this defect's formation energy at +1 was higher there, by 0.13 eV (9%) on average, for a reason that we haven't traced. From each method's conduction edge, 27 two-electron levels of added O, and of N, F or Cl in an O's place, lay on average 0.60 eV higher in r²SCAN than in the RPA with G₀W₀'s edge, and 0.42 higher in HSE06 (20 and 14% of G₀W₀'s gap). DD-PBE0's and HISS's differed from the RPA's by 2 and 4% of it (root mean squares). No energy or level of this defect in an amorphous film was compared with a measurement, so those and their trends with composition are unchecked. In crystals, the enthalpies of making ZnCl₂, GaCl₃ and InCl₃ from their metals' oxides and Cl₂, with O₂ given off, were compared with measured ones, at 298 K and with r²SCAN's harmonic modes. HSE06's were 0.06 eV off for each Cl (a root mean square; 25% of these small enthalpies), within our bar of 0.2 eV, r²SCAN's 28%, DD-PBE0's 24% and HISS's 9%. HSE06's changes between metals were off by 12% of the measured changes, within our bar of 50%. None has dispersion, which would lower these open crystals, so errors may cancel there. HSE06's gap of amorphous InGaZnO₄ is 21% under measured ones, and DD-PBE0's and HISS's are 8 to 9% over."], "members": [{"member": "cooled at 3 K/ps", "note": "Over 8 of 8 sites, with a standard error of about 0.04. At 3 of the 8 the trap is shallow in r²SCAN, and a larger cell may not hold it. Hops were searched at 8 sites, which lets a form settle lower.", "r²SCAN": 0.99, "HSE06": 0.81, "DD-PBE0": 0.43, "HISS": 0.54, "HSE06, relaxed": 0.78}, {"member": "cooled at 10 K/ps", "note": "Over 13 of 16 sites, with a standard error of about 0.12. At 7 of the 13 the trap is shallow in r²SCAN, and a larger cell may not hold it. Hops were searched at 16 sites, which lets a form settle lower.", "r²SCAN": 0.92, "HSE06": 0.75, "DD-PBE0": 0.37, "HISS": 0.5, "HSE06, relaxed": 0.71}, {"member": "cooled at 270 K/ps", "note": "Over 7 of 8 sites, with a standard error of about 0.07. At 3 of the 7 the trap is shallow in r²SCAN, and a larger cell may not hold it. Hops were searched at 8 sites, which lets a form settle lower.", "r²SCAN": 0.75, "HSE06": 0.52, "DD-PBE0": 0.12, "HISS": 0.21, "HSE06, relaxed": 0.49}], "agreement": {"margin": 0.17, "all methods": {"on_each_member's_sign": {"agree": 2, "disagree": 0, "too_close_to_tell": 1}, "on_each_pair's_order": {"agree": 1, "disagree": 0, "too_close_to_tell": 2}}, "HSE06 against r²SCAN": {"on_each_member's_sign": {"agree": 3, "disagree": 0}, "on_each_pair's_order": {"agree": 1, "disagree": 0, "too_close_to_tell": 2}, "mean_difference": -0.193, "mean_absolute_difference_as_percent_of_the_mean_size": 21.8, "mean_absolute_difference_in_changes_between_members_as_percent_of_their_mean_size": null}, "DD-PBE0 against r²SCAN": {"on_each_member's_sign": {"agree": 2, "disagree": 0, "too_close_to_tell": 1}, "on_each_pair's_order": {"agree": 1, "disagree": 0, "too_close_to_tell": 2}, "mean_difference": -0.58, "mean_absolute_difference_as_percent_of_the_mean_size": 65.4, "mean_absolute_difference_in_changes_between_members_as_percent_of_their_mean_size": null}, "HISS against r²SCAN": {"on_each_member's_sign": {"agree": 3, "disagree": 0}, "on_each_pair's_order": {"agree": 1, "disagree": 0, "too_close_to_tell": 2}, "mean_difference": -0.47, "mean_absolute_difference_as_percent_of_the_mean_size": 53.0, "mean_absolute_difference_in_changes_between_members_as_percent_of_their_mean_size": null}, "HSE06, relaxed against r²SCAN": {"on_each_member's_sign": {"agree": 3, "disagree": 0}, "on_each_pair's_order": {"agree": 1, "disagree": 0, "too_close_to_tell": 2}, "mean_difference": -0.227, "mean_absolute_difference_as_percent_of_the_mean_size": 25.6, "mean_absolute_difference_in_changes_between_members_as_percent_of_their_mean_size": null}}}, {"quantity": "the mean over sites of the formation energy at charge +1, in eV", "methods_and_checks": ["Plane-wave PAW DFT in our DFT code, in periodic amorphous cells of about 72 metal atoms that a learned potential quenched and r²SCAN relaxed. r²SCAN found the structures, and the hybrids are single points there. DD-PBE0 has 1/ε∞ of exact exchange, and HISS is a double range-separated hybrid. Each site is an O that was chosen at random, apart from its cell's others. \"HSE06, relaxed\" is no single point, but has each structure converged again in HSE06. At each charge DFT relaxed starting structures about the site. Where a first round of those gave a form of the wanted sort, with an even number of electrons, a learned potential proposed more. The lowest form of that sort was taken, which needn't be the lowest in the cell. Where hops were searched, it then settled, step by step, into any lower minimum that it reaches with its charge kept, either over less than 0.2 eV or, if that minimum is no hop away, by a way no higher than its lowest hop. The film wasn't annealed about it. At +1 it's the ion Cl⁻ at the chosen O's site, or within 2.5 Å of it. At −1, r²SCAN searched for a form that traps two further electrons on metals, of which one lies within 4.2 Å of that site or of the ion. Where there is none, or the level (+1/−1) lies over the conduction edge, it's a shallow donor as far as this search shows, and any such trap is at most metastable. Its starts had the ion at or beside its site, so that form and level are for an ion that has had no time to diffuse away. Parting into a neutral vacancy and a distant ion is often lower, and is estimated apart, where both were calculated. That adds the vacancy's formation energy to that of the added ion that is its cell's lowest in r²SCAN, with no interaction or barrier. Charge 0 wasn't searched, since all three traps of one electron that we tested gave it to the band in a larger cell. A formation energy has the Fermi level at the same method's conduction edge, counts Cl from ½Cl₂ and O from ½O₂ at rest, and has Kumagai and Oba's correction for a charge's images. A level (q/q′) is the Fermi level at which those charges' lowest forms tie. Unless they say otherwise, levels are counted from the same method's conduction edge in the perfect cell, with its atoms at rest, so a positive one is in the band. The valence edge is that cell's highest filled level, and a level under it means that the holes would rather be in the band. Two charges' forms may lie at different places, and what is calculated from both then includes the energy of that move. A site that has no such form, as one that traps nothing, has no value. Two sites that lead to one form count once. The methods share their sites, so they can agree on a difference that is only the sites' scatter. At 30 sites of ten such defects in three compositions, r²SCAN's search was repeated with up to twice the starts and other random shakes. Of their 55 forms, 51 kept their energy within 0.05 eV. The other four differed by 0.3 to 0.5 eV (20 to 35% of r²SCAN's mean gap), two each way, so a search can miss a lower form. The two that fell were among the five traps beside F or Cl, so the level (+1/−1) may well be too high, there by 0.15 eV. In cells four times as large, relaxed again in r²SCAN at the lower cutoff and with no new search, 55 formation energies moved by 0.13 eV, and 39 levels by 0.12 (root mean squares; both about 9% of that gap). Those of charged added O, of two holes and of two trapped electrons moved by up to 0.5. At the same structures, 16 r²SCAN levels differed in VASP by 0.04 eV, and 47 formation energies by 0.08 (root mean squares; 3 and 6% of that gap). At 15 sites this defect's formation energy at +1 was higher there, by 0.13 eV (9%) on average, for a reason that we haven't traced. From each method's conduction edge, 27 two-electron levels of added O, and of N, F or Cl in an O's place, lay on average 0.60 eV higher in r²SCAN than in the RPA with G₀W₀'s edge, and 0.42 higher in HSE06 (20 and 14% of G₀W₀'s gap). DD-PBE0's and HISS's differed from the RPA's by 2 and 4% of it (root mean squares). No energy or level of this defect in an amorphous film was compared with a measurement, so those and their trends with composition are unchecked. In crystals, the enthalpies of making ZnCl₂, GaCl₃ and InCl₃ from their metals' oxides and Cl₂, with O₂ given off, were compared with measured ones, at 298 K and with r²SCAN's harmonic modes. HSE06's were 0.06 eV off for each Cl (a root mean square; 25% of these small enthalpies), within our bar of 0.2 eV, r²SCAN's 28%, DD-PBE0's 24% and HISS's 9%. HSE06's changes between metals were off by 12% of the measured changes, within our bar of 50%. None has dispersion, which would lower these open crystals, so errors may cancel there. HSE06's gap of amorphous InGaZnO₄ is 21% under measured ones, and DD-PBE0's and HISS's are 8 to 9% over."], "members": [{"member": "cooled at 3 K/ps", "note": "Over 8 of 8 sites, with a standard error of about 0.24. Hops were searched at 8 sites, which lets a form settle lower.", "r²SCAN": 1.52, "HSE06": 1.82, "DD-PBE0": 2.19, "HISS": 2.23, "HSE06, relaxed": 1.85}, {"member": "cooled at 10 K/ps", "note": "Over 15 of 16 sites, with a standard error of about 0.16. Hops were searched at 16 sites, which lets a form settle lower.", "r²SCAN": 1.41, "HSE06": 1.71, "DD-PBE0": 2.08, "HISS": 2.09, "HSE06, relaxed": 1.74}, {"member": "cooled at 270 K/ps", "note": "Over 8 of 8 sites, with a standard error of about 0.28. Hops were searched at 8 sites, which lets a form settle lower.", "r²SCAN": 1.49, "HSE06": 1.83, "DD-PBE0": 2.23, "HISS": 2.34, "HSE06, relaxed": 1.85}], "agreement": {"margin": 0.39, "all methods": {"on_each_member's_sign": {"agree": 3, "disagree": 0}, "on_each_pair's_order": {"agree": 0, "disagree": 0, "too_close_to_tell": 3}}, "HSE06 against r²SCAN": {"on_each_member's_sign": {"agree": 3, "disagree": 0}, "on_each_pair's_order": {"agree": 0, "disagree": 0, "too_close_to_tell": 3}, "mean_difference": 0.313, "mean_absolute_difference_as_percent_of_the_mean_size": 21.3, "mean_absolute_difference_in_changes_between_members_as_percent_of_their_mean_size": null}, "DD-PBE0 against r²SCAN": {"on_each_member's_sign": {"agree": 3, "disagree": 0}, "on_each_pair's_order": {"agree": 0, "disagree": 0, "too_close_to_tell": 3}, "mean_difference": 0.693, "mean_absolute_difference_as_percent_of_the_mean_size": 47.1, "mean_absolute_difference_in_changes_between_members_as_percent_of_their_mean_size": null}, "HISS against r²SCAN": {"on_each_member's_sign": {"agree": 3, "disagree": 0}, "on_each_pair's_order": {"agree": 0, "disagree": 0, "too_close_to_tell": 3}, "mean_difference": 0.747, "mean_absolute_difference_as_percent_of_the_mean_size": 50.7, "mean_absolute_difference_in_changes_between_members_as_percent_of_their_mean_size": null}, "HSE06, relaxed against r²SCAN": {"on_each_member's_sign": {"agree": 3, "disagree": 0}, "on_each_pair's_order": {"agree": 0, "disagree": 0, "too_close_to_tell": 3}, "mean_difference": 0.34, "mean_absolute_difference_as_percent_of_the_mean_size": 23.1, "mean_absolute_difference_in_changes_between_members_as_percent_of_their_mean_size": null}}}, {"quantity": "the mean over sites of the formation energy at charge −1, in eV", "methods_and_checks": ["Plane-wave PAW DFT in our DFT code, in periodic amorphous cells of about 72 metal atoms that a learned potential quenched and r²SCAN relaxed. r²SCAN found the structures, and the hybrids are single points there. DD-PBE0 has 1/ε∞ of exact exchange, and HISS is a double range-separated hybrid. Each site is an O that was chosen at random, apart from its cell's others. \"HSE06, relaxed\" is no single point, but has each structure converged again in HSE06. At each charge DFT relaxed starting structures about the site. Where a first round of those gave a form of the wanted sort, with an even number of electrons, a learned potential proposed more. The lowest form of that sort was taken, which needn't be the lowest in the cell. Where hops were searched, it then settled, step by step, into any lower minimum that it reaches with its charge kept, either over less than 0.2 eV or, if that minimum is no hop away, by a way no higher than its lowest hop. The film wasn't annealed about it. At +1 it's the ion Cl⁻ at the chosen O's site, or within 2.5 Å of it. At −1, r²SCAN searched for a form that traps two further electrons on metals, of which one lies within 4.2 Å of that site or of the ion. Where there is none, or the level (+1/−1) lies over the conduction edge, it's a shallow donor as far as this search shows, and any such trap is at most metastable. Its starts had the ion at or beside its site, so that form and level are for an ion that has had no time to diffuse away. Parting into a neutral vacancy and a distant ion is often lower, and is estimated apart, where both were calculated. That adds the vacancy's formation energy to that of the added ion that is its cell's lowest in r²SCAN, with no interaction or barrier. Charge 0 wasn't searched, since all three traps of one electron that we tested gave it to the band in a larger cell. A formation energy has the Fermi level at the same method's conduction edge, counts Cl from ½Cl₂ and O from ½O₂ at rest, and has Kumagai and Oba's correction for a charge's images. A level (q/q′) is the Fermi level at which those charges' lowest forms tie. Unless they say otherwise, levels are counted from the same method's conduction edge in the perfect cell, with its atoms at rest, so a positive one is in the band. The valence edge is that cell's highest filled level, and a level under it means that the holes would rather be in the band. Two charges' forms may lie at different places, and what is calculated from both then includes the energy of that move. A site that has no such form, as one that traps nothing, has no value. Two sites that lead to one form count once. The methods share their sites, so they can agree on a difference that is only the sites' scatter. At 30 sites of ten such defects in three compositions, r²SCAN's search was repeated with up to twice the starts and other random shakes. Of their 55 forms, 51 kept their energy within 0.05 eV. The other four differed by 0.3 to 0.5 eV (20 to 35% of r²SCAN's mean gap), two each way, so a search can miss a lower form. The two that fell were among the five traps beside F or Cl, so the level (+1/−1) may well be too high, there by 0.15 eV. In cells four times as large, relaxed again in r²SCAN at the lower cutoff and with no new search, 55 formation energies moved by 0.13 eV, and 39 levels by 0.12 (root mean squares; both about 9% of that gap). Those of charged added O, of two holes and of two trapped electrons moved by up to 0.5. At the same structures, 16 r²SCAN levels differed in VASP by 0.04 eV, and 47 formation energies by 0.08 (root mean squares; 3 and 6% of that gap). At 15 sites this defect's formation energy at +1 was higher there, by 0.13 eV (9%) on average, for a reason that we haven't traced. From each method's conduction edge, 27 two-electron levels of added O, and of N, F or Cl in an O's place, lay on average 0.60 eV higher in r²SCAN than in the RPA with G₀W₀'s edge, and 0.42 higher in HSE06 (20 and 14% of G₀W₀'s gap). DD-PBE0's and HISS's differed from the RPA's by 2 and 4% of it (root mean squares). No energy or level of this defect in an amorphous film was compared with a measurement, so those and their trends with composition are unchecked. In crystals, the enthalpies of making ZnCl₂, GaCl₃ and InCl₃ from their metals' oxides and Cl₂, with O₂ given off, were compared with measured ones, at 298 K and with r²SCAN's harmonic modes. HSE06's were 0.06 eV off for each Cl (a root mean square; 25% of these small enthalpies), within our bar of 0.2 eV, r²SCAN's 28%, DD-PBE0's 24% and HISS's 9%. HSE06's changes between metals were off by 12% of the measured changes, within our bar of 50%. None has dispersion, which would lower these open crystals, so errors may cancel there. HSE06's gap of amorphous InGaZnO₄ is 21% under measured ones, and DD-PBE0's and HISS's are 8 to 9% over."], "members": [{"member": "cooled at 3 K/ps", "note": "Over 8 of 8 sites, with a standard error of about 0.23. At 3 of the 8 the trap is shallow in r²SCAN, and a larger cell may not hold it. Hops were searched at 8 sites, which lets a form settle lower.", "r²SCAN": 3.5, "HSE06": 3.45, "DD-PBE0": 3.05, "HISS": 3.31, "HSE06, relaxed": 3.41}, {"member": "cooled at 10 K/ps", "note": "Over 14 of 16 sites, with a standard error of about 0.17. At 8 of the 14 the trap is shallow in r²SCAN, and a larger cell may not hold it. Hops were searched at 16 sites, which lets a form settle lower.", "r²SCAN": 3.23, "HSE06": 3.18, "DD-PBE0": 2.79, "HISS": 3.05, "HSE06, relaxed": 3.13}, {"member": "cooled at 270 K/ps", "note": "Over 7 of 8 sites, with a standard error of about 0.34. At 3 of the 7 the trap is shallow in r²SCAN, and a larger cell may not hold it. Hops were searched at 8 sites, which lets a form settle lower.", "r²SCAN": 3.04, "HSE06": 2.89, "DD-PBE0": 2.49, "HISS": 2.73, "HSE06, relaxed": 2.85}], "agreement": {"margin": 0.47, "all methods": {"on_each_member's_sign": {"agree": 3, "disagree": 0}, "on_each_pair's_order": {"agree": 0, "disagree": 0, "too_close_to_tell": 3}}, "HSE06 against r²SCAN": {"on_each_member's_sign": {"agree": 3, "disagree": 0}, "on_each_pair's_order": {"agree": 0, "disagree": 0, "too_close_to_tell": 3}, "mean_difference": -0.0833, "mean_absolute_difference_as_percent_of_the_mean_size": 2.6, "mean_absolute_difference_in_changes_between_members_as_percent_of_their_mean_size": null}, "DD-PBE0 against r²SCAN": {"on_each_member's_sign": {"agree": 3, "disagree": 0}, "on_each_pair's_order": {"agree": 0, "disagree": 0, "too_close_to_tell": 3}, "mean_difference": -0.48, "mean_absolute_difference_as_percent_of_the_mean_size": 14.7, "mean_absolute_difference_in_changes_between_members_as_percent_of_their_mean_size": null}, "HISS against r²SCAN": {"on_each_member's_sign": {"agree": 3, "disagree": 0}, "on_each_pair's_order": {"agree": 0, "disagree": 0, "too_close_to_tell": 3}, "mean_difference": -0.227, "mean_absolute_difference_as_percent_of_the_mean_size": 7.0, "mean_absolute_difference_in_changes_between_members_as_percent_of_their_mean_size": null}, "HSE06, relaxed against r²SCAN": {"on_each_member's_sign": {"agree": 3, "disagree": 0}, "on_each_pair's_order": {"agree": 0, "disagree": 0, "too_close_to_tell": 3}, "mean_difference": -0.127, "mean_absolute_difference_as_percent_of_the_mean_size": 3.9, "mean_absolute_difference_in_changes_between_members_as_percent_of_their_mean_size": null}}}, {"quantity": "the mean over sites of the Fermi level at which the ion at charge +1 would take two electrons and part into a neutral vacancy and a distant ion, from the conduction edge, in eV", "methods_and_checks": ["Plane-wave PAW DFT in our DFT code, in periodic amorphous cells of about 72 metal atoms that a learned potential quenched and r²SCAN relaxed. r²SCAN found the structures, and the hybrids are single points there. DD-PBE0 has 1/ε∞ of exact exchange, and HISS is a double range-separated hybrid. Each site is an O that was chosen at random, apart from its cell's others. \"HSE06, relaxed\" is no single point, but has each structure converged again in HSE06. At each charge DFT relaxed starting structures about the site. Where a first round of those gave a form of the wanted sort, with an even number of electrons, a learned potential proposed more. The lowest form of that sort was taken, which needn't be the lowest in the cell. Where hops were searched, it then settled, step by step, into any lower minimum that it reaches with its charge kept, either over less than 0.2 eV or, if that minimum is no hop away, by a way no higher than its lowest hop. The film wasn't annealed about it. At +1 it's the ion Cl⁻ at the chosen O's site, or within 2.5 Å of it. At −1, r²SCAN searched for a form that traps two further electrons on metals, of which one lies within 4.2 Å of that site or of the ion. Where there is none, or the level (+1/−1) lies over the conduction edge, it's a shallow donor as far as this search shows, and any such trap is at most metastable. Its starts had the ion at or beside its site, so that form and level are for an ion that has had no time to diffuse away. Parting into a neutral vacancy and a distant ion is often lower, and is estimated apart, where both were calculated. That adds the vacancy's formation energy to that of the added ion that is its cell's lowest in r²SCAN, with no interaction or barrier. Charge 0 wasn't searched, since all three traps of one electron that we tested gave it to the band in a larger cell. A formation energy has the Fermi level at the same method's conduction edge, counts Cl from ½Cl₂ and O from ½O₂ at rest, and has Kumagai and Oba's correction for a charge's images. A level (q/q′) is the Fermi level at which those charges' lowest forms tie. Unless they say otherwise, levels are counted from the same method's conduction edge in the perfect cell, with its atoms at rest, so a positive one is in the band. The valence edge is that cell's highest filled level, and a level under it means that the holes would rather be in the band. Two charges' forms may lie at different places, and what is calculated from both then includes the energy of that move. A site that has no such form, as one that traps nothing, has no value. Two sites that lead to one form count once. The methods share their sites, so they can agree on a difference that is only the sites' scatter. At 30 sites of ten such defects in three compositions, r²SCAN's search was repeated with up to twice the starts and other random shakes. Of their 55 forms, 51 kept their energy within 0.05 eV. The other four differed by 0.3 to 0.5 eV (20 to 35% of r²SCAN's mean gap), two each way, so a search can miss a lower form. The two that fell were among the five traps beside F or Cl, so the level (+1/−1) may well be too high, there by 0.15 eV. In cells four times as large, relaxed again in r²SCAN at the lower cutoff and with no new search, 55 formation energies moved by 0.13 eV, and 39 levels by 0.12 (root mean squares; both about 9% of that gap). Those of charged added O, of two holes and of two trapped electrons moved by up to 0.5. At the same structures, 16 r²SCAN levels differed in VASP by 0.04 eV, and 47 formation energies by 0.08 (root mean squares; 3 and 6% of that gap). At 15 sites this defect's formation energy at +1 was higher there, by 0.13 eV (9%) on average, for a reason that we haven't traced. From each method's conduction edge, 27 two-electron levels of added O, and of N, F or Cl in an O's place, lay on average 0.60 eV higher in r²SCAN than in the RPA with G₀W₀'s edge, and 0.42 higher in HSE06 (20 and 14% of G₀W₀'s gap). DD-PBE0's and HISS's differed from the RPA's by 2 and 4% of it (root mean squares). No energy or level of this defect in an amorphous film was compared with a measurement, so those and their trends with composition are unchecked. In crystals, the enthalpies of making ZnCl₂, GaCl₃ and InCl₃ from their metals' oxides and Cl₂, with O₂ given off, were compared with measured ones, at 298 K and with r²SCAN's harmonic modes. HSE06's were 0.06 eV off for each Cl (a root mean square; 25% of these small enthalpies), within our bar of 0.2 eV, r²SCAN's 28%, DD-PBE0's 24% and HISS's 9%. HSE06's changes between metals were off by 12% of the measured changes, within our bar of 50%. None has dispersion, which would lower these open crystals, so errors may cancel there. HSE06's gap of amorphous InGaZnO₄ is 21% under measured ones, and DD-PBE0's and HISS's are 8 to 9% over."], "members": [{"member": "cooled at 3 K/ps", "note": "Over 7 of 8 sites, with a standard error of about 0.08. At 2 of the 7 the vacancy is shallow in r²SCAN. Hops were searched at 8 sites, which lets a form settle lower.", "r²SCAN": 0.67, "HSE06": 0.52, "DD-PBE0": 0.14, "HISS": 0.26, "HSE06, relaxed": 0.49}, {"member": "cooled at 10 K/ps", "note": "Over 15 of 16 sites, with a standard error of about 0.10. At 1 of the 15 the vacancy is shallow in r²SCAN. Hops were searched at 16 sites, which lets a form settle lower.", "r²SCAN": 0.6, "HSE06": 0.44, "DD-PBE0": 0.05, "HISS": 0.2, "HSE06, relaxed": 0.41}, {"member": "cooled at 270 K/ps", "note": "Over 7 of 8 sites, with a standard error of about 0.15. Hops were searched at 8 sites, which lets a form settle lower.", "r²SCAN": 0.56, "HSE06": 0.35, "DD-PBE0": -0.05, "HISS": 0.04, "HSE06, relaxed": 0.31}], "agreement": {"margin": 0.21, "all methods": {"on_each_member's_sign": {"agree": 0, "disagree": 0, "too_close_to_tell": 3}, "on_each_pair's_order": {"agree": 0, "disagree": 0, "too_close_to_tell": 3}}, "HSE06 against r²SCAN": {"on_each_member's_sign": {"agree": 3, "disagree": 0}, "on_each_pair's_order": {"agree": 0, "disagree": 0, "too_close_to_tell": 3}, "mean_difference": -0.173, "mean_absolute_difference_as_percent_of_the_mean_size": 28.4, "mean_absolute_difference_in_changes_between_members_as_percent_of_their_mean_size": null}, "DD-PBE0 against r²SCAN": {"on_each_member's_sign": {"agree": 0, "disagree": 0, "too_close_to_tell": 3}, "on_each_pair's_order": {"agree": 0, "disagree": 0, "too_close_to_tell": 3}, "mean_difference": -0.563, "mean_absolute_difference_as_percent_of_the_mean_size": 92.3, "mean_absolute_difference_in_changes_between_members_as_percent_of_their_mean_size": null}, "HISS against r²SCAN": {"on_each_member's_sign": {"agree": 1, "disagree": 0, "too_close_to_tell": 2}, "on_each_pair's_order": {"agree": 0, "disagree": 0, "too_close_to_tell": 3}, "mean_difference": -0.443, "mean_absolute_difference_as_percent_of_the_mean_size": 72.7, "mean_absolute_difference_in_changes_between_members_as_percent_of_their_mean_size": null}, "HSE06, relaxed against r²SCAN": {"on_each_member's_sign": {"agree": 3, "disagree": 0}, "on_each_pair's_order": {"agree": 0, "disagree": 0, "too_close_to_tell": 3}, "mean_difference": -0.207, "mean_absolute_difference_as_percent_of_the_mean_size": 33.9, "mean_absolute_difference_in_changes_between_members_as_percent_of_their_mean_size": null}}}, {"quantity": "the mean over sites of the energy of filling the same site's vacancy from ½Cl₂, from charge 0 to +1, with electrons at the conduction edge, in eV", "methods_and_checks": ["Plane-wave PAW DFT in our DFT code, in periodic amorphous cells of about 72 metal atoms that a learned potential quenched and r²SCAN relaxed. r²SCAN found the structures, and the hybrids are single points there. DD-PBE0 has 1/ε∞ of exact exchange, and HISS is a double range-separated hybrid. Each site is an O that was chosen at random, apart from its cell's others. \"HSE06, relaxed\" is no single point, but has each structure converged again in HSE06. At each charge DFT relaxed starting structures about the site. Where a first round of those gave a form of the wanted sort, with an even number of electrons, a learned potential proposed more. The lowest form of that sort was taken, which needn't be the lowest in the cell. Where hops were searched, it then settled, step by step, into any lower minimum that it reaches with its charge kept, either over less than 0.2 eV or, if that minimum is no hop away, by a way no higher than its lowest hop. The film wasn't annealed about it. At +1 it's the ion Cl⁻ at the chosen O's site, or within 2.5 Å of it. At −1, r²SCAN searched for a form that traps two further electrons on metals, of which one lies within 4.2 Å of that site or of the ion. Where there is none, or the level (+1/−1) lies over the conduction edge, it's a shallow donor as far as this search shows, and any such trap is at most metastable. Its starts had the ion at or beside its site, so that form and level are for an ion that has had no time to diffuse away. Parting into a neutral vacancy and a distant ion is often lower, and is estimated apart, where both were calculated. That adds the vacancy's formation energy to that of the added ion that is its cell's lowest in r²SCAN, with no interaction or barrier. Charge 0 wasn't searched, since all three traps of one electron that we tested gave it to the band in a larger cell. A formation energy has the Fermi level at the same method's conduction edge, counts Cl from ½Cl₂ and O from ½O₂ at rest, and has Kumagai and Oba's correction for a charge's images. A level (q/q′) is the Fermi level at which those charges' lowest forms tie. Unless they say otherwise, levels are counted from the same method's conduction edge in the perfect cell, with its atoms at rest, so a positive one is in the band. The valence edge is that cell's highest filled level, and a level under it means that the holes would rather be in the band. Two charges' forms may lie at different places, and what is calculated from both then includes the energy of that move. A site that has no such form, as one that traps nothing, has no value. Two sites that lead to one form count once. The methods share their sites, so they can agree on a difference that is only the sites' scatter. At 30 sites of ten such defects in three compositions, r²SCAN's search was repeated with up to twice the starts and other random shakes. Of their 55 forms, 51 kept their energy within 0.05 eV. The other four differed by 0.3 to 0.5 eV (20 to 35% of r²SCAN's mean gap), two each way, so a search can miss a lower form. The two that fell were among the five traps beside F or Cl, so the level (+1/−1) may well be too high, there by 0.15 eV. In cells four times as large, relaxed again in r²SCAN at the lower cutoff and with no new search, 55 formation energies moved by 0.13 eV, and 39 levels by 0.12 (root mean squares; both about 9% of that gap). Those of charged added O, of two holes and of two trapped electrons moved by up to 0.5. At the same structures, 16 r²SCAN levels differed in VASP by 0.04 eV, and 47 formation energies by 0.08 (root mean squares; 3 and 6% of that gap). At 15 sites this defect's formation energy at +1 was higher there, by 0.13 eV (9%) on average, for a reason that we haven't traced. From each method's conduction edge, 27 two-electron levels of added O, and of N, F or Cl in an O's place, lay on average 0.60 eV higher in r²SCAN than in the RPA with G₀W₀'s edge, and 0.42 higher in HSE06 (20 and 14% of G₀W₀'s gap). DD-PBE0's and HISS's differed from the RPA's by 2 and 4% of it (root mean squares). No energy or level of this defect in an amorphous film was compared with a measurement, so those and their trends with composition are unchecked. In crystals, the enthalpies of making ZnCl₂, GaCl₃ and InCl₃ from their metals' oxides and Cl₂, with O₂ given off, were compared with measured ones, at 298 K and with r²SCAN's harmonic modes. HSE06's were 0.06 eV off for each Cl (a root mean square; 25% of these small enthalpies), within our bar of 0.2 eV, r²SCAN's 28%, DD-PBE0's 24% and HISS's 9%. HSE06's changes between metals were off by 12% of the measured changes, within our bar of 50%. None has dispersion, which would lower these open crystals, so errors may cancel there. HSE06's gap of amorphous InGaZnO₄ is 21% under measured ones, and DD-PBE0's and HISS's are 8 to 9% over."], "members": [{"member": "cooled at 3 K/ps", "note": "Over 7 of 8 sites, with a standard error of about 0.24. Hops were searched at 8 sites, which lets a form settle lower.", "r²SCAN": -2.12, "HSE06": -1.65, "DD-PBE0": -1.34, "HISS": -1.66, "HSE06, relaxed": -1.62}, {"member": "cooled at 10 K/ps", "note": "Over 14 of 16 sites, with a standard error of about 0.15. Hops were searched at 16 sites, which lets a form settle lower.", "r²SCAN": -2.37, "HSE06": -1.89, "DD-PBE0": -1.58, "HISS": -1.94, "HSE06, relaxed": -1.86}, {"member": "cooled at 270 K/ps", "note": "Over 7 of 8 sites, with a standard error of about 0.23. Hops were searched at 8 sites, which lets a form settle lower.", "r²SCAN": -2.46, "HSE06": -1.92, "DD-PBE0": -1.59, "HISS": -1.87, "HSE06, relaxed": -1.88}], "agreement": {"margin": 0.33, "all methods": {"on_each_member's_sign": {"agree": 3, "disagree": 0}, "on_each_pair's_order": {"agree": 0, "disagree": 0, "too_close_to_tell": 3}}, "HSE06 against r²SCAN": {"on_each_member's_sign": {"agree": 3, "disagree": 0}, "on_each_pair's_order": {"agree": 0, "disagree": 0, "too_close_to_tell": 3}, "mean_difference": 0.497, "mean_absolute_difference_as_percent_of_the_mean_size": 21.4, "mean_absolute_difference_in_changes_between_members_as_percent_of_their_mean_size": null}, "DD-PBE0 against r²SCAN": {"on_each_member's_sign": {"agree": 3, "disagree": 0}, "on_each_pair's_order": {"agree": 0, "disagree": 0, "too_close_to_tell": 3}, "mean_difference": 0.813, "mean_absolute_difference_as_percent_of_the_mean_size": 35.1, "mean_absolute_difference_in_changes_between_members_as_percent_of_their_mean_size": null}, "HISS against r²SCAN": {"on_each_member's_sign": {"agree": 3, "disagree": 0}, "on_each_pair's_order": {"agree": 0, "disagree": 0, "too_close_to_tell": 3}, "mean_difference": 0.493, "mean_absolute_difference_as_percent_of_the_mean_size": 21.3, "mean_absolute_difference_in_changes_between_members_as_percent_of_their_mean_size": null}, "HSE06, relaxed against r²SCAN": {"on_each_member's_sign": {"agree": 3, "disagree": 0}, "on_each_pair's_order": {"agree": 0, "disagree": 0, "too_close_to_tell": 3}, "mean_difference": 0.53, "mean_absolute_difference_as_percent_of_the_mean_size": 22.9, "mean_absolute_difference_in_changes_between_members_as_percent_of_their_mean_size": null}}}, {"quantity": "the mean over sites of the energy of filling the same site's vacancy from ½Cl₂, from charge +2 to +1, with electrons at the conduction edge, in eV", "methods_and_checks": ["Plane-wave PAW DFT in our DFT code, in periodic amorphous cells of about 72 metal atoms that a learned potential quenched and r²SCAN relaxed. r²SCAN found the structures, and the hybrids are single points there. DD-PBE0 has 1/ε∞ of exact exchange, and HISS is a double range-separated hybrid. Each site is an O that was chosen at random, apart from its cell's others. \"HSE06, relaxed\" is no single point, but has each structure converged again in HSE06. At each charge DFT relaxed starting structures about the site. Where a first round of those gave a form of the wanted sort, with an even number of electrons, a learned potential proposed more. The lowest form of that sort was taken, which needn't be the lowest in the cell. Where hops were searched, it then settled, step by step, into any lower minimum that it reaches with its charge kept, either over less than 0.2 eV or, if that minimum is no hop away, by a way no higher than its lowest hop. The film wasn't annealed about it. At +1 it's the ion Cl⁻ at the chosen O's site, or within 2.5 Å of it. At −1, r²SCAN searched for a form that traps two further electrons on metals, of which one lies within 4.2 Å of that site or of the ion. Where there is none, or the level (+1/−1) lies over the conduction edge, it's a shallow donor as far as this search shows, and any such trap is at most metastable. Its starts had the ion at or beside its site, so that form and level are for an ion that has had no time to diffuse away. Parting into a neutral vacancy and a distant ion is often lower, and is estimated apart, where both were calculated. That adds the vacancy's formation energy to that of the added ion that is its cell's lowest in r²SCAN, with no interaction or barrier. Charge 0 wasn't searched, since all three traps of one electron that we tested gave it to the band in a larger cell. A formation energy has the Fermi level at the same method's conduction edge, counts Cl from ½Cl₂ and O from ½O₂ at rest, and has Kumagai and Oba's correction for a charge's images. A level (q/q′) is the Fermi level at which those charges' lowest forms tie. Unless they say otherwise, levels are counted from the same method's conduction edge in the perfect cell, with its atoms at rest, so a positive one is in the band. The valence edge is that cell's highest filled level, and a level under it means that the holes would rather be in the band. Two charges' forms may lie at different places, and what is calculated from both then includes the energy of that move. A site that has no such form, as one that traps nothing, has no value. Two sites that lead to one form count once. The methods share their sites, so they can agree on a difference that is only the sites' scatter. At 30 sites of ten such defects in three compositions, r²SCAN's search was repeated with up to twice the starts and other random shakes. Of their 55 forms, 51 kept their energy within 0.05 eV. The other four differed by 0.3 to 0.5 eV (20 to 35% of r²SCAN's mean gap), two each way, so a search can miss a lower form. The two that fell were among the five traps beside F or Cl, so the level (+1/−1) may well be too high, there by 0.15 eV. In cells four times as large, relaxed again in r²SCAN at the lower cutoff and with no new search, 55 formation energies moved by 0.13 eV, and 39 levels by 0.12 (root mean squares; both about 9% of that gap). Those of charged added O, of two holes and of two trapped electrons moved by up to 0.5. At the same structures, 16 r²SCAN levels differed in VASP by 0.04 eV, and 47 formation energies by 0.08 (root mean squares; 3 and 6% of that gap). At 15 sites this defect's formation energy at +1 was higher there, by 0.13 eV (9%) on average, for a reason that we haven't traced. From each method's conduction edge, 27 two-electron levels of added O, and of N, F or Cl in an O's place, lay on average 0.60 eV higher in r²SCAN than in the RPA with G₀W₀'s edge, and 0.42 higher in HSE06 (20 and 14% of G₀W₀'s gap). DD-PBE0's and HISS's differed from the RPA's by 2 and 4% of it (root mean squares). No energy or level of this defect in an amorphous film was compared with a measurement, so those and their trends with composition are unchecked. In crystals, the enthalpies of making ZnCl₂, GaCl₃ and InCl₃ from their metals' oxides and Cl₂, with O₂ given off, were compared with measured ones, at 298 K and with r²SCAN's harmonic modes. HSE06's were 0.06 eV off for each Cl (a root mean square; 25% of these small enthalpies), within our bar of 0.2 eV, r²SCAN's 28%, DD-PBE0's 24% and HISS's 9%. HSE06's changes between metals were off by 12% of the measured changes, within our bar of 50%. None has dispersion, which would lower these open crystals, so errors may cancel there. HSE06's gap of amorphous InGaZnO₄ is 21% under measured ones, and DD-PBE0's and HISS's are 8 to 9% over."], "members": [{"member": "cooled at 3 K/ps", "note": "Over 6 of 8 sites, with a standard error of about 0.30. Those that have it needn't be typical. Hops were searched at 8 sites, which lets a form settle lower.", "r²SCAN": -1.67, "HSE06": -1.6, "DD-PBE0": -2.07, "HISS": -2.28, "HSE06, relaxed": -1.63}, {"member": "cooled at 10 K/ps", "note": "Over 14 of 16 sites, with a standard error of about 0.16. Hops were searched at 16 sites, which lets a form settle lower.", "r²SCAN": -2.04, "HSE06": -1.96, "DD-PBE0": -2.43, "HISS": -2.64, "HSE06, relaxed": -1.99}, {"member": "cooled at 270 K/ps", "note": "Over 7 of 8 sites, with a standard error of about 0.43. Hops were searched at 8 sites, which lets a form settle lower.", "r²SCAN": -2.18, "HSE06": -2.08, "DD-PBE0": -2.55, "HISS": -2.64, "HSE06, relaxed": -2.1}], "agreement": {"margin": 0.6, "all methods": {"on_each_member's_sign": {"agree": 3, "disagree": 0}, "on_each_pair's_order": {"agree": 0, "disagree": 0, "too_close_to_tell": 3}}, "HSE06 against r²SCAN": {"on_each_member's_sign": {"agree": 3, "disagree": 0}, "on_each_pair's_order": {"agree": 0, "disagree": 0, "too_close_to_tell": 3}, "mean_difference": 0.0833, "mean_absolute_difference_as_percent_of_the_mean_size": 4.2, "mean_absolute_difference_in_changes_between_members_as_percent_of_their_mean_size": null}, "DD-PBE0 against r²SCAN": {"on_each_member's_sign": {"agree": 3, "disagree": 0}, "on_each_pair's_order": {"agree": 0, "disagree": 0, "too_close_to_tell": 3}, "mean_difference": -0.387, "mean_absolute_difference_as_percent_of_the_mean_size": 19.7, "mean_absolute_difference_in_changes_between_members_as_percent_of_their_mean_size": null}, "HISS against r²SCAN": {"on_each_member's_sign": {"agree": 3, "disagree": 0}, "on_each_pair's_order": {"agree": 0, "disagree": 0, "too_close_to_tell": 3}, "mean_difference": -0.557, "mean_absolute_difference_as_percent_of_the_mean_size": 28.4, "mean_absolute_difference_in_changes_between_members_as_percent_of_their_mean_size": null}, "HSE06, relaxed against r²SCAN": {"on_each_member's_sign": {"agree": 3, "disagree": 0}, "on_each_pair's_order": {"agree": 0, "disagree": 0, "too_close_to_tell": 3}, "mean_difference": 0.0567, "mean_absolute_difference_as_percent_of_the_mean_size": 2.9, "mean_absolute_difference_in_changes_between_members_as_percent_of_their_mean_size": null}}}]}